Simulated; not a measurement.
{"formula": "Cu3Au4Ga", "space_group": "Pmma", "property": "electric field gradients and quadrupole couplings", "method": {"name": "r²SCAN", "program": "dft", "known_error": "These runs use's own PAW data, which differ from the ground state's."}, "notes": ["The gradients are for atoms at rest. Vzz is the tensor's principal value of largest size. A coupling is the size of eQVzz/h, for the isotope's tabulated quadrupole moment Q (Stone, IAEA, INDC(NDS)-0833, 2021). A site's number counts its element's sites in the structure's order.", "Spin–orbit coupling is left out, which can move the gradients at and beside Au. In our tests it moved some heavy elements' by next to nothing, and Bi's in Bi₂Se₃ by over half."], "caution": "Some of these results are doubtful; see the notes after them.", "structure": {"cell": {"a": 8.94, "b": 5.895, "c": 4.538}, "sites": [["Cu", "2a", 0, 0, 0], ["Cu", "2e", 0.25, 0, 0.4076], ["Cu", "2f", 0.25, 0.5, 0.4087], ["Au", "4h", 0, 0.2473, 0.5], ["Au", "4k", 0.25, 0.2473, 0.916], ["Ga", "2b", 0, 0.5, 0]], "relaxed_in": "r²SCAN", "starting_structure": "a calculated one from the Alexandria database"}, "values": {"sites": {"Cu1": {"Vzz_1e21_V_per_m2": 1.47, "asymmetry": 0.46, "isotope": "63Cu", "quadrupole_coupling_size_MHz": 7.8, "highest_NQR_line_MHz": 4.04}, "Cu2": {"Vzz_1e21_V_per_m2": 0.44, "asymmetry": 0.03, "isotope": "63Cu", "quadrupole_coupling_size_MHz": 2.33, "highest_NQR_line_MHz": 1.17}, "Cu3": {"Vzz_1e21_V_per_m2": -0.89, "asymmetry": 0.3, "isotope": "63Cu", "quadrupole_coupling_size_MHz": 4.75, "highest_NQR_line_MHz": 2.41}, "Au1": {"Vzz_1e21_V_per_m2": 6.48, "asymmetry": 0.02, "Vzz_axis": "at 43° to its shortest bond (to Cu)", "isotope": "197Au", "quadrupole_coupling_size_MHz": 85.6, "highest_NQR_line_MHz": 42.8}, "Au2": {"Vzz_1e21_V_per_m2": 2.41, "asymmetry": 0.93, "Vzz_axis": "along a", "isotope": "197Au", "quadrupole_coupling_size_MHz": 31.9, "highest_NQR_line_MHz": 18.1}, "Ga": {"Vzz_1e21_V_per_m2": null}}}, "ground_state": {"method": "r²SCAN", "program": "dft", "energy_above_hull_meV_per_atom": 20, "magnetic_order": "none"}, "notes_on_the_results": {"notes": ["In 10²¹ V/m², Vzz comes out as −0.52 (asymmetry 0.76) at Ga. That isn't given as a value, since it changes much with the k-points.", "At Au2, a coarser mesh of k-points changes the gradient by 19%.", "By Löwdin's projections in the DFT code, Au1's d orbitals hold 9.72 electrons, and dxy + dx²−y² − (dxz + dyz)/2 − dz² is +0.01, with z along the axis of Vzz; Au2's d orbitals hold 9.71 electrons, and dxy + dx²−y² − (dxz + dyz)/2 − dz² is +0.03, with z along the axis of Vzz. These counts move charge from anions to cations, so they compare only between sites with like neighbours, and to about 0.03 electron. A positive imbalance makes Vzz more positive, but uneven p orbitals, which aren't counted, often outweigh it.", "The gradient at Au1 and Au2 is less sure than the known error says. Those of linear gold(I) were 11 to 38% too small, and those of square-planar gold(III) up to 1.9 mm/s off, most of all where the measured one is near zero.", "At Cu1, Cu2 and Cu3, a coarser mesh of k-points may change the gradient by up to a quarter, or by 0.04 × 10²¹ V/m² where it is small.", "Where the asymmetry is near 1, Vzz's sign and axis say little."]}, "run_times": {"this_property": ["r²SCAN single point with electric field gradients (16 atoms, 800 k-points): 2.3 min on 4 vCPUs (Intel Xeon).", "r²SCAN single point with electric field gradients on a coarser k-mesh as a check (16 atoms, 378 k-points): 47 s on 4 vCPUs (Intel Xeon).", "r²SCAN single point (16 atoms, 378 k-points): 36 s on 16 vCPUs (Intel Xeon).", "Together these used 22 vCPU-minutes."]}}